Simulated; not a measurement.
{"formula": "SrNbO3", "space_group": "Pm-3m", "property": "a calculation that gave no result", "of": {"calculation": "a core-hole calculation", "settings": {"element": "Nb", "functional": "hse06"}}, "method": {"name": "a core-hole calculation in HSE06, for the crystal as relaxed in r²SCAN", "program": "dft"}, "notes": ["The remaining notes are on the crystal's structure and ground state.", "A measured crystal that otherwise matches it is reported with a distortion to a lower symmetry, which the calculated one lacks."], "structure": {"cell": {"a": 4.038}, "sites": [["Sr", "1a", 0, 0, 0], ["Nb", "1b", 0.5, 0.5, 0.5], ["O", "3c", 0, 0.5, 0.5]], "relaxed_in": "r²SCAN", "starting_structure": "a calculated one from the Materials Project"}, "ground_state": {"method": "r²SCAN", "program": "dft", "energy_above_hull_meV_per_atom": 4, "magnetic_order": "none"}, "notes_on_the_results": {"notes": ["The DFT code gave no binding energy, since with the hole the supercell's moments or occupations changed by more than it allows for a hole."]}, "run_times": {"this_calculation": ["HSE06 single point (5 atoms, 432 k-points): 12 s on 16 vCPUs (AMD EPYC).", "HSE06 ΔSCF core-level binding energy from a ground state and a spin-polarised core-hole run, with its final state rejected (40 atoms, 54 k-points): 7.6 min on 16 vCPUs (AMD EPYC).", "Together these used 2.1 vCPU-hours."]}}